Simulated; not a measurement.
{"formula": "SrMn7O12", "space_group": "Im-3", "property": "phonon spectrum", "method": {"name": "harmonic phonons by finite displacements in r²SCAN+U", "program": "The DFT code for the forces and phonopy 4.13 for the interpolation, with our own scripts for the force constants and sums", "known_error": "In our tests on crystals that r²SCAN makes magnetic metals, the highest optical frequency at Γ, without any longitudinal shift, was typically 4% from the measured one and at worst 19% (12 crystals), but it gave a stable ferromagnet (hcp Co) a large imaginary mode in two programs."}, "notes": ["The force constants are from frozen waves at 3 distinct wavevectors, on a superlattice that is at least 12 Å across.", "The electrons are smeared by 0.15 eV, which weakens any anomaly that comes from the Fermi surface.", "The sums over the modes are given whether or not the crystal survives to each temperature, and leave out anharmonicity, thermal expansion, the electrons' part and the spins' part.", "The k-points can move a metal's low modes far: in our tests a denser mesh raised one by half in one metal, and made a large imaginary one real in another.", "An instability that the Fermi surface causes between the calculated wavevectors could be missed, as could a weak one to a uniform strain.", "The Debye temperature is that of a Debye spectrum with the same mean frequency, and can lie far from the usual one, which rests on the sound waves.", "The dispersion's lines are in the reciprocal axes of the conventional cell, and run from Γ up to the wave that doubles the primitive cell. A point with * is interpolated, which is least sure for the lowest branches, and can make a real mode imaginary.", "The remaining notes are on the crystal's structure and ground state.", "r²SCAN+U can choose the wrong magnetic order, or give one to a crystal that really has none."], "caution": "Some of these results are doubtful; see the notes after them.", "structure": {"cell": {"a": 7.426}, "sites": [["Sr", "2a", 0, 0, 0], ["Mn", "6b", 0, 0.5, 0.5], ["Mn", "8c", 0.25, 0.25, 0.25], ["O", "24g", 0, 0.1799, 0.3116]], "relaxed_in": "r²SCAN+U (U = 1.7 eV on Mn)", "starting_structure": "a calculated one from the Materials Project"}, "values": {"has_imaginary_modes": false, "highest_frequency_cm-1": 584, "optical_frequencies_at_gamma_cm-1": [101, 101, 101, 152, 152, 152, 187, 187, 187, 207, 207, 207, 224, 224, 228, 251, 251, 251, 305, 305, 305, 308, 308, 308, 331, 331, 332, 332, 332, 336, 336, 336, 399, 399, 399, 418, 418, 418, 435, 485, 485, 485, 490, 490, 490, 490, 508, 522, 522, 541, 541, 541, 574, 574, 579, 579, 579], "frequencies_at_zone_boundary_cm-1": {"N": [79, 80, 94, 109, 127, 141, 151, 159, 161, 167, 181, 188, 188, 200, 218, 231, 234, 241, 250, 267, 268, 285, 289, 294, 299, 300, 315, 319, 344, 348, 362, 363, 377, 379, 384, 384, 385, 402, 403, 406, 409, 420, 426, 435, 454, 458, 476, 487, 488, 510, 517, 526, 529, 545, 553, 553, 553, 570, 575, 578], "H": [81, 81, 81, 145, 145, 145, 151, 151, 151, 185, 185, 185, 207, 207, 207, 216, 216, 216, 288, 288, 288, 293, 298, 298, 298, 317, 317, 336, 336, 342, 342, 342, 343, 343, 343, 354, 391, 391, 391, 393, 393, 462, 462, 462, 470, 503, 503, 503, 521, 521, 521, 547, 547, 547, 548, 548, 548, 557, 583, 583]}, "dispersion_cm-1": {"(ζ, 0, 0)": {"ζ = 0": [0, 0, 0, 101, 101, 101, 152, 152, 152, 187, 187, 187, 207, 207, 207, 224, 224, 228, 251, 251, 251, 305, 305, 305, 308, 308, 308, 331, 331, 332, 332, 332, 336, 336, 336, 399, 399, 399, 418, 418, 418, 435, 485, 485, 485, 490, 490, 490, 490, 508, 522, 522, 541, 541, 541, 574, 574, 579, 579, 579], "ζ = 1/2*": [77, 79, 99, 101, 108, 141, 153, 159, 170, 170, 179, 185, 187, 191, 207, 208, 236, 237, 267, 273, 279, 282, 296, 298, 308, 309, 314, 326, 334, 341, 342, 348, 358, 359, 372, 373, 397, 400, 404, 411, 414, 416, 438, 461, 470, 480, 485, 500, 500, 504, 519, 534, 539, 545, 546, 559, 562, 568, 573, 583], "ζ = 1": [81, 81, 81, 145, 145, 145, 151, 151, 151, 185, 185, 185, 207, 207, 207, 216, 216, 216, 288, 288, 288, 293, 298, 298, 298, 317, 317, 336, 336, 342, 342, 342, 343, 343, 343, 354, 391, 391, 391, 393, 393, 462, 462, 462, 470, 503, 503, 503, 521, 521, 521, 547, 547, 547, 548, 548, 548, 557, 583, 583]}, "(ζ, ζ, 0)": {"ζ = 0": [0, 0, 0, 101, 101, 101, 152, 152, 152, 187, 187, 187, 207, 207, 207, 224, 224, 228, 251, 251, 251, 305, 305, 305, 308, 308, 308, 331, 331, 332, 332, 332, 336, 336, 336, 399, 399, 399, 418, 418, 418, 435, 485, 485, 485, 490, 490, 490, 490, 508, 522, 522, 541, 541, 541, 574, 574, 579, 579, 579], "ζ = 1/4*": [48, 58, 91, 102, 112, 116, 150, 151, 158, 179, 182, 186, 190, 201, 216, 226, 236, 238, 251, 262, 264, 272, 275, 302, 307, 318, 318, 322, 336, 342, 345, 347, 353, 363, 370, 383, 385, 389, 406, 408, 409, 441, 467, 468, 477, 482, 486, 490, 498, 506, 509, 524, 537, 541, 547, 557, 569, 572, 574, 579], "ζ = 1/2": [79, 80, 94, 109, 127, 141, 151, 159, 161, 167, 181, 188, 188, 200, 218, 231, 234, 241, 250, 267, 268, 285, 289, 294, 299, 300, 315, 319, 344, 348, 362, 363, 377, 379, 384, 384, 385, 402, 403, 406, 409, 420, 426, 435, 454, 458, 476, 487, 488, 510, 517, 526, 529, 545, 553, 553, 553, 570, 575, 578]}, "(ζ, ζ, ζ)": {"ζ = 0": [0, 0, 0, 101, 101, 101, 152, 152, 152, 187, 187, 187, 207, 207, 207, 224, 224, 228, 251, 251, 251, 305, 305, 305, 308, 308, 308, 331, 331, 332, 332, 332, 336, 336, 336, 399, 399, 399, 418, 418, 418, 435, 485, 485, 485, 490, 490, 490, 490, 508, 522, 522, 541, 541, 541, 574, 574, 579, 579, 579], "ζ = 1/2*": [95, 95, 95, 133, 133, 133, 141, 141, 160, 160, 160, 201, 210, 210, 210, 233, 247, 247, 247, 256, 256, 256, 280, 280, 322, 322, 322, 356, 356, 356, 365, 365, 379, 379, 379, 399, 399, 399, 404, 410, 410, 419, 419, 419, 441, 448, 448, 448, 493, 493, 493, 539, 541, 541, 541, 551, 551, 572, 572, 572], "ζ = 1": [81, 81, 81, 145, 145, 145, 151, 151, 151, 185, 185, 185, 207, 207, 207, 216, 216, 216, 288, 288, 288, 293, 298, 298, 298, 317, 317, 336, 336, 342, 342, 342, 343, 343, 343, 354, 391, 391, 391, 393, 393, 462, 462, 462, 470, 503, 503, 503, 521, 521, 521, 547, 547, 547, 548, 548, 548, 557, 583, 583]}}, "density_of_states": {"bin_width_cm-1": 40, "percent_of_modes": [0, 1, 6, 6, 9, 6, 8, 8, 9, 11, 6, 8, 7, 10, 6]}, "mean_frequency_cm-1": 341, "mean_frequency_by_element_cm-1": {"Sr": 155, "Mn": 272, "O": 396}, "debye_temperature_of_the_mean_frequency_K": 654, "widest_gap_cm-1": 0, "zero_point_energy_meV_per_atom": 63.4, "vibrational_free_energy_meV_per_atom": {"50 K": 63, "100 K": 62, "200 K": 54, "298 K": 39, "600 K": -45, "1000 K": -212}, "vibrational_entropy_J_per_K_mol_atoms": {"50 K": 0.8, "100 K": 3.7, "200 K": 11.4, "298 K": 18.5, "600 K": 33.8, "1000 K": 46.0}, "isochoric_heat_capacity_J_per_K_mol_atoms": {"50 K": 2.1, "100 K": 7.0, "200 K": 15.5, "298 K": 19.6, "600 K": 23.4, "1000 K": 24.4}, "isochoric_specific_heat_at_298_K_J_per_g_K": 0.591, "mean_on_site_force_constant_N_per_m": {"Sr": 136, "Mn": 295, "O": 164}, "rms_displacement_along_one_axis_at_298_K_Å": {"Sr": 0.069, "Mn": 0.071, "O": 0.08}, "rms_displacement_along_one_axis_at_0_K_Å": {"Sr": 0.037, "Mn": 0.039, "O": 0.056}}, "ground_state": {"method": "r²SCAN+U", "program": "dft", "energy_above_hull_meV_per_atom": 0, "magnetic_order": "ferromagnetic", "kind_of_order_is_decided_in_this_method": false}, "notes_on_the_results": {"notes": ["The zone's boundary is listed only where a wave doubles the cell. The softest mode there has 85% of its kinetic energy on Mn and 15% on O. Mn moves furthest.", "The spectrum has no gap wider than 6 cm⁻¹.", "It's calculated as a metal, without LO–TO splitting, so if the real crystal has a gap, the top of each band of modes may be too low.", "The forces are those of its calculated ferromagnetic order at 0 K.", "The remaining notes are on the crystal's structure and ground state.", "The Mn ions lie on a symmetry axis and, by a rough count from the net moment, may have their d level partly filled, and no run started from a Jahn–Teller distortion that alternates from ion to ion. So r²SCAN+U could have missed a gap that needs such a distortion, or an order of the orbitals or charges.", "The ground state's Fermi level lies about 1.0 eV above a gap of about 0.4 eV, with 3 electrons between them for every 20 atoms.", "The crystal comes out as a metal with its U, which suits insulators: a U favours moments, and an order of charges or orbitals that would open a gap can be missed."]}, "run_times": {"this_property": ["r²SCAN+U single point, 30 runs (spin-polarised): from 22 s (20 atoms, 8×8×8 k-mesh) to 7.8 min (40 atoms, 256 k-points) on 16 vCPUs (AMD EPYC), summing to 1.8 h.", "phonopy, phonon spectrum and thermal properties from given force constants (20 atoms): 2 s on 4 vCPUs (AMD EPYC).", "phonopy, phonon density of states from given force constants (20 atoms): 2 s on 4 vCPUs (AMD EPYC).", "phonopy, phonon dispersion from given force constants (20 atoms): 2 s on 4 vCPUs (AMD EPYC).", "Together these used 28 vCPU-hours."]}}